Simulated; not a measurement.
{"formula": "Cu2BeSiTe4", "space_group": "I-42m", "property": "band gap", "method": {"name": "HSE06, without phonons or spin–orbit coupling, but for the values that name the coupling", "program": "dft", "known_error": "In our tests on 80 compounds of Cu or Ag, HSE06 missed the measured gap by 0.35 eV on average, and was usually too narrow."}, "notes": ["The change that spin–orbit coupling makes to the gap is from HSE06 made self-consistent with it.", "Coordinates of k are in the reciprocal axes of the conventional cell.", "The remaining notes are on the crystal's structure and ground state.", "The ground state's two gaps alone don't show whether spin–orbit coupling has inverted the bands."], "structure": {"cell": {"a": 5.785, "c": 11.838}, "sites": [["Cu", "4d", 0, 0.5, 0.25], ["Be", "2a", 0, 0, 0], ["Si", "2b", 0, 0, 0.5], ["Te", "8i", 0.244, 0.244, 0.1245]], "relaxed_in": "r²SCAN+rVV10", "starting_structure": "a calculated one, made by putting other elements into a structure from the Materials Project or the Crystallography Open Database and relaxing it with the learned potential PET-OMat"}, "values": {"band_gap_eV": 0.82, "gap_type": "indirect", "valence_top_at": "Γ", "conduction_bottom_at": "zone-boundary point k = (0.5, 0.5, 0)", "least_direct_gap_eV": 1.07, "least_direct_gap_at": "Γ", "band_gap_with_spin_orbit_eV": 0.6, "least_direct_gap_with_spin_orbit_eV": 0.83}, "ground_state": {"method": "r²SCAN+rVV10", "program": "dft", "energy_above_hull_meV_per_atom": 31, "band_gap_eV": 0.31, "band_gap_with_spin_orbit_eV": 0.15, "magnetic_order": "none"}, "run_times": {"this_property": ["HSE06 single point with band energies (8 atoms, 75 k-points, bands at 3 k-points): 59 s on 16 vCPUs (Intel Xeon).", "HSE06 single point (8 atoms, 75 k-points): 18 s on 16 vCPUs (AMD EPYC).", "HSE06+SOC single point with band energies, 2 runs (8 atoms, 75 k-points): 3.1 min (bands at 3 k-points) and 3.9 min (bands at 1 k-point) on 32 vCPUs.", "Together these used 4.0 vCPU-hours."]}}